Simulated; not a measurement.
{"formula": "Bi2Ti2O7", "space_group": "Fd-3m", "property": "Seebeck coefficient against doping and temperature", "of": {"carriers": "holes"}, "method": {"name": "Boltzmann equation at a constant relaxation time, on HSE06's bands with spin–orbit coupling, as our own script fitted them to its levels and r²SCAN's", "program": "The DFT code and BoltzTraP2 26.3.1", "known_error": "In our only tests with gaps over 1 eV in r²SCAN, on three oxides and TiCoSb, whose gaps reach 2.2 eV, it fell short of all 14 measured coefficients, typically by a third."}, "notes": ["BoltzTraP2 interpolated the bands from 71 k-points that symmetry leaves distinct, and misses further points near the edges by about 1 meV.", "Each mass is that of one parabolic band with as many holes and the same conductivity or Seebeck coefficient.", "While one sign of carrier conducts, the coefficient depends on how the relaxation time changes with energy, and not on its length. The second set of values has scattering in proportion to the density of states, which in doped crystals missed measurements by more, nearly always falling short, and sometimes had the wrong sign.", "Doping only moves the Fermi level in the static crystal's bands, which is crude at 10²¹ per cm³. Phonon drag and polarons are left out, and whether the crystal can be so doped or so heated isn't calculated.", "The remaining notes are on the crystal's structure and ground state.", "With spin–orbit coupling a gap in r²SCAN is usually too narrow, so it needn't be nearer the real one than the gap without."], "caution": "Some of these results are doubtful; see the notes after them.", "structure": {"origin_choice": 2, "cell": {"a": 10.322}, "sites": [["Bi", "16c", 0, 0, 0], ["Ti", "16d", 0.5, 0.5, 0.5], ["O", "8a", 0.125, 0.125, 0.125], ["O", "48f", 0.4264, 0.125, 0.125]], "relaxed_in": "r²SCAN", "starting_structure": "a calculated one from the Materials Project"}, "values": {"net_doping_per_cm3": [1e+18, 1e+19, 1e+20, 1e+21], "seebeck_coefficient_microvolt_per_K": {"300 K": [824, 626, 427, 230], "600 K": [860, 661, 463, 262], "900 K": [873, 675, 476, 276]}, "seebeck_coefficient_with_scattering_by_density_of_states_microvolt_per_K": {"300 K": [852, 654, 458, 278], "600 K": [938, 740, 541, 342], "900 K": [942, 743, 545, 343]}, "conductivity_over_relaxation_time_1e18_per_ohm_m_s": {"300 K": [0.0076, 0.076, 0.76, 7.3], "600 K": [0.0066, 0.066, 0.66, 6.5], "900 K": [0.0062, 0.062, 0.62, 6.1]}, "fermi_level_below_the_valence_band_top_eV": {"300 K": [-0.19, -0.13, -0.07, -0.01], "600 K": [-0.43, -0.31, -0.19, -0.06], "900 K": [-0.66, -0.49, -0.31, -0.12]}, "conductivity_mass_in_electron_masses": {"300 K": [3.7, 3.7, 3.7, 3.9], "600 K": [4.3, 4.3, 4.3, 4.4], "900 K": [4.6, 4.6, 4.6, 4.6]}, "seebeck_mass_in_electron_masses": {"300 K": [13, 13, 13, 12], "600 K": [8.5, 8.5, 8.5, 8.1], "900 K": [6.3, 6.3, 6.3, 6.0]}, "highest_power_factor_over_relaxation_time_1e10_W_per_m_K2_s": {"300 K": 38, "600 K": 44, "900 K": 46}, "doping_at_that_power_factor_per_cm3": {"300 K": 1e+21, "600 K": 1e+21, "900 K": 1e+21}, "seebeck_coefficient_at_that_power_factor_microvolt_per_K": {"300 K": 230, "600 K": 262, "900 K": 276}, "gap_of_these_bands_eV": 3.38}, "ground_state": {"method": "r²SCAN", "program": "dft", "energy_above_hull_meV_per_atom": 56, "magnetic_order": "none"}, "notes_on_the_results": {"notes": ["The bands are r²SCAN's, corrected by a fit to HSE06's own levels at 33 k-points. Near the edges the fit misses a point that is left out of it by about 6 meV, on average.", "The bands have a gap of 3.38 eV, against a gap of 2.63 eV in r²SCAN with spin–orbit coupling.", "Within 0.3 eV of their top, the valence bands have maxima at X (3 valleys, shared by 2 bands) and at L (4 valleys, shared by 2 bands). Valleys with a barrier of under 15 meV between them count as one.", "The highest power factor is sought among the dopings of 10¹⁷ to 10²¹ per cm³ that give the coefficient the carriers' own sign, and leave the Fermi level within 0.5 eV of the gap. At 300, 600 and 900 K it is still rising at one of those limits.", "The remaining notes are on the crystal's structure and ground state.", "Another structure of this formula, one from the Materials Project in space group Pna2_1, lies 38 meV per atom below the crystal.", "Without spin–orbit coupling, a wide gap in r²SCAN of an oxide of Bi is typically within about 10% of the measured edge of absorption."]}, "run_times": {"this_property": ["r²SCAN+SOC single point with band energies, 6 runs (22 atoms, 4×4×4 k-mesh): from 8 s (bands at 3 k-points) to 27 s (bands at 53 k-points) on 16 vCPUs (AMD EPYC), summing to 80 s.", "Gaussian-process model of a hybrid's correction to the bands, 3 runs: 1 to 2 s each on 4 vCPUs (AMD EPYC), summing to 5 s.", "HSE06+SOC single point with band energies, 4 runs (22 atoms, 16 k-points, light settings): from 58 s (bands at 6 k-points) to 2.0 min (bands at 9 k-points) on 32 vCPUs, summing to 5.7 min.", "BoltzTraP2, band interpolation and Boltzmann transport (22 atoms, 20 bands, 71 irreducible k-points): 8 s on 4 vCPUs (AMD EPYC).", "BoltzTraP2, band interpolation and search for valleys (22 atoms, 20 bands, 71 irreducible k-points): 2 s on 4 vCPUs (AMD EPYC).", "Together these used 3.4 vCPU-hours."]}}